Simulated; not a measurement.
{"material": "amorphous B₀.₅Si₀.₅O₀.₇N₀.₇ on 4H-SiC", "family": "amorphous insulators on GaN and silicon carbide", "design": {"channel": "4H-SiC", "host": "B", "guest": "Si", "share": 0.5, "nitrogen": 0.5}, "what": "one cell of amorphous B₀.₅Si₀.₅O₀.₇N₀.₇", "formula": "B28N40O38Si28", "method": "Quenched from the melt with the learned potential PET-MAD, which also gave the vibrations, and relaxed with its cell in r²SCAN (our DFT code). The gap with vibrations is from one snapshot, so its difference from the gap at rest is noisy. A gap is at Γ. It passes over one filled level for every 20 anions, and up to as many empty ones that are spread over fewer than ten atoms. The optical permittivity is from r²SCAN in VASP.", "check_against_measurements": {"summary": "Barriers for holes were compared with 18 photoemission values from three groups, mostly of simple oxides on GaN. A change of insulator within one group's values was 0.63 eV off, against 1.03 eV for predicting no change, but among the metal oxides alone it was hardly better than predicting no change. Barriers for electrons failed the same check (1.6 eV off, no better than no change), and oxynitrides, the interface's own dipole and the other properties are unchecked.", "properties": {"barrier for holes": {"bar": "missed, with an error in a change of 0.63 eV, where 0.5 was allowed and predicting no change gives 1.03", "least_change_taken_as_resolved": "0.65 eV"}}, "failed": {"barrier for electrons": "an error in a change of 1.63 eV, against a bar of 0.50 and 1.60 for predicting no change"}}, "known_limit": "Against 12 measured cases on GaN and SiC, ten of this method's conduction edges were within about 0.8 eV, as often high as low. MgO's was about 3 eV too low, and that of an oxide of Al and Ti 1.5 eV too high. So a change in the barrier for electrons between insulators was no better than predicting none.", "caveats": ["By our own rule, a cell is partly crystallised if its cations' strongest Bragg peak is over half a perfect crystal's. Glassy ones have 0.15 to 0.4 of it, and some lie between.", "The hybrid's gaps of these glasses can miss those of real films by about 2 eV either way. Silica's is 9.9 eV against a measured 8.9 (Afanas'ev and Stesmans, 2000), and MgO's barriers on GaN are 2.3 eV for holes and 0.1 for electrons, against a measured 1.2 and 2.8 (Supardan and colleagues, 2019)."], "quench_ps": 14.1, "partly_crystallised": false, "density_g_cm3": 2.033, "optical_permittivity_zz": 2.663, "gap_ev": {"r2scan": 4.55, "hse06": 5.462, "dielectric_dependent_pbe0": 7.393, "dielectric_dependent_pbe0_with_vibrations": 6.652}, "cations": {"B": {"anions_around": 2.821, "median_bond_angstrom": 1.401}, "Si": {"anions_around": 3.964, "median_bond_angstrom": 1.698}}, "largest_force_left_ev_angstrom": 0.031, "structure_from_learned_potential": {"lattice_angstrom": [[12.238, 0.0, 0.0], [0.0, 12.238, 0.0], [0.0, 0.0, 12.238]], "sites_fractional": [["Si", 0.7949, 0.0872, 0.9521], ["N", 0.9565, 0.0427, 0.5932], ["O", 0.4296, 0.5127, 0.3677], ["Si", 0.6009, 0.0354, 0.7579], ["B", 0.3928, 0.2362, 0.5437], ["O", 0.4695, 0.7528, 0.2627], ["O", 0.2452, 0.4537, 0.3793], ["N", 0.0531, 0.9607, 0.0814], ["O", 0.7216, 0.8128, 0.9432], ["N", 0.5331, 0.6247, 0.5004], ["Si", 0.299, 0.9098, 0.073], ["N", 0.1477, 0.4683, 0.6574], ["Si", 0.6142, 0.3585, 0.0622], ["B", 0.6973, 0.4798, 0.336], ["B", 0.3552, 0.8748, 0.4646], ["N", 0.4957, 0.3985, 0.9945], ["Si", 0.7062, 0.8925, 0.0504], ["Si", 0.5766, 0.1207, 0.9994], ["Si", 0.5551, 0.7602, 0.5307], ["N", 0.8959, 0.0572, 0.2776], ["Si", 0.7915, 0.8742, 0.8464], ["Si", 0.2057, 0.955, 0.3685], ["O", 0.2236, 0.0854, 0.3555], ["N", 0.292, 0.9541, 0.7324], ["Si", 0.1208, 0.5874, 0.7364], ["B", 0.3381, 0.4863, 0.428], ["N", 0.7149, 0.4652, 0.0726], ["B", 0.8759, 0.2911, 0.5899], ["Si", 0.3154, 0.5162, 0.8711], ["N", 0.5926, 0.4832, 0.6502], ["B", 0.5046, 0.1931, 0.4402], ["N", 0.9108, 0.8388, 0.5878], ["N", 0.2923, 0.4445, 0.983], ["N", 0.3591, 0.1787, 0.2465], ["N", 0.8311, 0.6422, 0.1012], ["B", 0.2026, 0.2151, 0.5996], ["N", 0.4476, 0.5689, 0.8876], ["Si", 0.4955, 0.1995, 0.2186], ["O", 0.3405, 0.442, 0.7577], ["N", 0.3173, 0.2781, 0.0528], ["N", 0.299, 0.2839, 0.6018], ["Si", 0.0929, 0.8524, 0.1719], ["O", 0.9364, 0.4465, 0.1313], ["O", 0.62, 0.8243, 0.1242], ["N", 0.7995, 0.765, 0.3128], ["N", 0.5133, 0.2452, 0.5507], ["O", 0.1194, 0.3552, 0.0659], ["N", 0.557, 0.1207, 0.8581], ["Si", 0.2236, 0.9188, 0.8544], ["B", 0.4992, 0.6389, 0.9647], ["Si", 0.8563, 0.7722, 0.1929], ["N", 0.8639, 0.7656, 0.7855], ["N", 0.9196, 0.3873, 0.6137], ["Si", 0.0348, 0.3626, 0.1656], ["B", 0.5182, 0.4717, 0.9048], ["B", 0.3797, 0.3679, 0.0087], ["O", 0.6209, 0.1158, 0.6536], ["B", 0.6089, 0.4141, 0.737], ["B", 0.1422, 0.0165, 0.0251], ["Si", 0.4965, 0.7839, 0.1312], ["N", 0.9917, 0.7476, 0.1572], ["O", 0.9801, 0.6845, 0.9623], ["N", 0.5707, 0.1834, 0.3436], ["Si", 0.6542, 0.227, 0.848], ["O", 0.7762, 0.2369, 0.2357], ["N", 0.623, 0.2967, 0.729], ["O", 0.8061, 0.579, 0.8904], ["B", 0.5631, 0.557, 0.5849], ["B", 0.1189, 0.804, 0.7084], ["O", 0.3198, 0.8895, 0.9414], ["O", 0.9834, 0.2467, 0.1974], ["O", 0.2067, 0.8193, 0.1063], ["B", 0.5227, 0.5632, 0.3981], ["B", 0.5869, 0.2234, 0.6412], ["O", 0.6118, 0.4516, 0.8457], ["B", 0.6085, 0.8602, 0.709], ["B", 0.4054, 0.8456, 0.2603], ["N", 0.8296, 0.8863, 0.1166], ["N", 0.5068, 0.936, 0.7204], ["O", 0.6331, 0.812, 0.4311], ["O", 0.6161, 0.5552, 0.3365], ["O", 0.6847, 0.3771, 0.3799], ["O", 0.9957, 0.5769, 0.7813], ["Si", 0.7306, 0.5853, 0.9985], ["Si", 0.9198, 0.9744, 0.0482], ["N", 0.3866, 0.1709, 0.4445], ["Si", 0.6653, 0.2771, 0.2937], ["N", 0.2568, 0.9235, 0.4998], ["B", 0.4008, 0.9423, 0.725], ["B", 0.718, 0.7882, 0.3741], ["N", 0.4779, 0.1255, 0.0953], ["Si", 0.2878, 0.4209, 0.6397], ["Si", 0.8225, 0.5037, 0.157], ["O", 0.7989, 0.0411, 0.4639], ["O", 0.2047, 0.1063, 0.6052], ["B", 0.2045, 0.4309, 0.2743], ["N", 0.6535, 0.2462, 0.9879], ["O", 0.4471, 0.7072, 0.0369], ["B", 0.9474, 0.686, 0.0671], ["B", 0.9828, 0.9317, 0.6045], ["O", 0.0936, 0.4109, 0.2752], ["B", 0.8834, 0.7928, 0.6771], ["Si", 0.052, 0.3804, 0.6192], ["B", 0.2334, 0.377, 0.074], ["O", 0.4378, 0.8258, 0.515], ["N", 0.8691, 0.9712, 0.9123], ["N", 0.8774, 0.1112, 0.0612], ["O", 0.3512, 0.8909, 0.3471], ["B", 0.8469, 0.0448, 0.3695], ["O", 0.1005, 0.2633, 0.5912], ["O", 0.7739, 0.162, 0.8423], ["Si", 0.3345, 0.1527, 0.1073], ["N", 0.6927, 0.9291, 0.7636], ["O", 0.7936, 0.5033, 0.2846], ["O", 0.214, 0.5925, 0.8293], ["O", 0.6114, 0.6338, 0.9789], ["N", 0.6129, 0.767, 0.6501], ["Si", 0.2059, 0.9761, 0.618], ["N", 0.1198, 0.8854, 0.2998], ["O", 0.1531, 0.8133, 0.8163], ["N", 0.6761, 0.0241, 0.0144], ["B", 0.319, 0.1465, 0.3499], ["O", 0.1476, 0.0134, 0.9105], ["O", 0.3427, 0.4906, 0.5411], ["B", 0.8684, 0.0875, 0.5471], ["O", 0.119, 0.7001, 0.665], ["Si", 0.911, 0.65, 0.8522], ["N", 0.5772, 0.3127, 0.1894], ["N", 0.0936, 0.9042, 0.6504], ["Si", 0.8816, 0.163, 0.1923], ["O", 0.2642, 0.4256, 0.1836], ["N", 0.2472, 0.0423, 0.0819], ["N", 0.4093, 0.8913, 0.1521], ["O", 0.8321, 0.2012, 0.5645]]}, "structure_after_r2scan": {"lattice_angstrom": [[12.255, -0.222, -0.106], [-0.222, 12.245, -0.182], [-0.106, -0.182, 12.297]], "sites_fractional": [["Si", 0.7982, 0.0915, 0.955], ["N", 0.9562, 0.0297, 0.5973], ["O", 0.4358, 0.4915, 0.3737], ["Si", 0.6002, 0.0354, 0.7567], ["B", 0.394, 0.2385, 0.5442], ["O", 0.4682, 0.7553, 0.2551], ["O", 0.2443, 0.4593, 0.3776], ["N", 0.0537, 0.9628, 0.0808], ["O", 0.7147, 0.8201, 0.9419], ["N", 0.5377, 0.614, 0.5027], ["Si", 0.2969, 0.9114, 0.0717], ["N", 0.1444, 0.4637, 0.6588], ["Si", 0.6106, 0.3622, 0.0649], ["B", 0.7058, 0.4807, 0.3353], ["B", 0.358, 0.8678, 0.4616], ["N", 0.4916, 0.4013, 0.0001], ["Si", 0.7052, 0.9008, 0.0503], ["Si", 0.5772, 0.124, 0.0001], ["Si", 0.5548, 0.7521, 0.5281], ["N", 0.916, 0.0681, 0.2772], ["Si", 0.7876, 0.8763, 0.8462], ["Si", 0.2131, 0.9529, 0.3681], ["O", 0.2295, 0.0823, 0.351], ["N", 0.2919, 0.9546, 0.7342], ["Si", 0.119, 0.5848, 0.7365], ["B", 0.3398, 0.4797, 0.4306], ["N", 0.7118, 0.4701, 0.0708], ["B", 0.8715, 0.271, 0.6014], ["Si", 0.3117, 0.5148, 0.8733], ["N", 0.5896, 0.4818, 0.6588], ["B", 0.5058, 0.1991, 0.4418], ["N", 0.9083, 0.8266, 0.5895], ["N", 0.2889, 0.4438, 0.9834], ["N", 0.3607, 0.1834, 0.2444], ["N", 0.8276, 0.6486, 0.0973], ["B", 0.203, 0.2097, 0.6005], ["N", 0.446, 0.5662, 0.8902], ["Si", 0.4968, 0.2043, 0.22], ["O", 0.3354, 0.4405, 0.7597], ["N", 0.3124, 0.2778, 0.0502], ["N", 0.2983, 0.282, 0.6008], ["Si", 0.0923, 0.8574, 0.1718], ["O", 0.9343, 0.4588, 0.1215], ["O", 0.6181, 0.8372, 0.1253], ["N", 0.7977, 0.7714, 0.3086], ["N", 0.5155, 0.2467, 0.5551], ["O", 0.1146, 0.3578, 0.0645], ["N", 0.5585, 0.1191, 0.8583], ["Si", 0.2221, 0.918, 0.8529], ["B", 0.4996, 0.6417, 0.9636], ["Si", 0.8535, 0.7796, 0.1898], ["N", 0.8587, 0.7663, 0.7881], ["N", 0.9171, 0.3677, 0.6283], ["Si", 0.031, 0.3793, 0.1609], ["B", 0.514, 0.4709, 0.9096], ["B", 0.3758, 0.3691, 0.01], ["O", 0.6189, 0.1158, 0.655], ["B", 0.6081, 0.4145, 0.7437], ["B", 0.1424, 0.0159, 0.0232], ["Si", 0.4952, 0.7919, 0.1275], ["N", 0.9878, 0.755, 0.1561], ["O", 0.9774, 0.6887, 0.9618], ["N", 0.5706, 0.1897, 0.3457], ["Si", 0.656, 0.229, 0.8518], ["O", 0.7733, 0.2263, 0.2377], ["N", 0.6267, 0.2977, 0.7341], ["O", 0.8019, 0.5799, 0.8877], ["B", 0.564, 0.5528, 0.5912], ["B", 0.1204, 0.7971, 0.7009], ["O", 0.3173, 0.8891, 0.9404], ["O", 0.9767, 0.2684, 0.204], ["O", 0.2027, 0.822, 0.1051], ["B", 0.5288, 0.5485, 0.4019], ["B", 0.5883, 0.2236, 0.6453], ["O", 0.6076, 0.4512, 0.8534], ["B", 0.6071, 0.8594, 0.7064], ["B", 0.4035, 0.8453, 0.2563], ["N", 0.8289, 0.8928, 0.1162], ["N", 0.5047, 0.933, 0.7165], ["O", 0.6329, 0.8033, 0.4303], ["O", 0.6198, 0.5469, 0.3383], ["O", 0.702, 0.3791, 0.3806], ["O", 0.9928, 0.5817, 0.7794], ["Si", 0.7275, 0.5865, 0.9953], ["Si", 0.9211, 0.9795, 0.0497], ["N", 0.3873, 0.1778, 0.4419], ["Si", 0.6702, 0.278, 0.2957], ["N", 0.2658, 0.9224, 0.4989], ["B", 0.3996, 0.9402, 0.7264], ["B", 0.7173, 0.787, 0.3718], ["N", 0.4776, 0.1308, 0.094], ["Si", 0.2844, 0.419, 0.6402], ["Si", 0.8217, 0.5123, 0.153], ["O", 0.811, 0.0263, 0.4519], ["O", 0.2065, 0.1005, 0.6017], ["B", 0.2045, 0.4415, 0.2708], ["N", 0.6503, 0.2521, 0.9898], ["O", 0.448, 0.7161, 0.0282], ["B", 0.944, 0.6921, 0.0652], ["B", 0.9843, 0.9204, 0.603], ["O", 0.0923, 0.44, 0.2653], ["B", 0.8795, 0.7881, 0.6802], ["Si", 0.0491, 0.3676, 0.6282], ["B", 0.2303, 0.3771, 0.0729], ["O", 0.4369, 0.8115, 0.506], ["N", 0.8673, 0.9756, 0.9144], ["N", 0.8833, 0.1167, 0.0646], ["O", 0.3509, 0.8866, 0.3448], ["B", 0.863, 0.0427, 0.3627], ["O", 0.1002, 0.2531, 0.6004], ["O", 0.776, 0.1683, 0.85], ["Si", 0.3347, 0.1561, 0.1053], ["N", 0.6914, 0.9312, 0.7624], ["O", 0.7979, 0.5106, 0.2803], ["O", 0.2117, 0.5906, 0.8322], ["O", 0.6109, 0.638, 0.9831], ["N", 0.6101, 0.765, 0.6486], ["Si", 0.2092, 0.9714, 0.6158], ["N", 0.1197, 0.8844, 0.3012], ["O", 0.1499, 0.8115, 0.8103], ["N", 0.6776, 0.0317, 0.0166], ["B", 0.3217, 0.15, 0.3463], ["O", 0.1459, 0.0093, 0.9092], ["O", 0.3413, 0.4871, 0.5435], ["B", 0.871, 0.0708, 0.5462], ["O", 0.1238, 0.6917, 0.6601], ["Si", 0.9081, 0.6522, 0.8509], ["N", 0.5826, 0.3162, 0.1926], ["N", 0.0974, 0.8941, 0.6408], ["Si", 0.8862, 0.1698, 0.1959], ["O", 0.2655, 0.4235, 0.1837], ["N", 0.2481, 0.0426, 0.0801], ["N", 0.4068, 0.8944, 0.1516], ["O", 0.8276, 0.1801, 0.5698]]}, "run_times": ["r²SCAN and HSE06 on the channel's crystal in our DFT code (8 atoms): 8 s on 16 vCPUs (Intel Xeon).", "melt, quench and vibrations of the glass with PET-MAD, 6 runs (134 atoms): 2,692 to 3,942 s each on 4 vCPUs (AMD EPYC).", "r²SCAN relaxation of the glass in our DFT code, 6 runs (134 atoms): 124 to 502 s each on 16 vCPUs (AMD EPYC, Intel Xeon).", "levels of the glass in our DFT code, once with HSE06 and twice with dielectric-dependent PBE0, 6 runs (134 atoms): 276 to 557 s each on 16 vCPUs (AMD EPYC, Intel Xeon).", "melt and quench of the insulator on the channel with PET-MAD, 10 runs (307 atoms): 1,153 to 1,946 s each on 16 vCPUs (AMD EPYC, Intel Xeon).", "r²SCAN relaxation of the stack in our DFT code, 10 runs (403 atoms): 193 to 441 s each on 16 vCPUs (AMD EPYC, Intel Xeon)."]}